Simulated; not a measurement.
{"property": "core-level binding energies and their shifts (XPS)", "surface": "amorphous Al₂O₃ with 7.2 OH per nm²", "species": "NH (imidogen), after a reaction on the surface. It has become NH2 (with H from the slab, bonded to the surface's O). Within the slab 1 O–H bond opened.", "structure_from": "r²SCAN+rVV10 in our DFT code relaxed it, after a search with a learned potential. That search was for the whole adsorbate and met this product on the way, so other products may lie lower, and the barrier to it wasn't calculated. In that functional it lies at -2.12 eV from the clean slab and the free adsorbate.", "series": ["Core levels of the products of the adsorption of NHx on amorphous Al₂O₃ with 7.2 OH per nm², changing the number of H", "Core levels of the products of the adsorption of NH on hydroxylated amorphous oxides, changing the oxide"], "slab": "The slab was cut from a glass that the learned potential PET-MAD-S 1.6 quenched from the melt, and that r²SCAN+rVV10 relaxed to zero stress. Its lower part is held, and carries three split water molecules. That potential placed the water, and annealed the slab, and r²SCAN+rVV10 then chose among several forms. Here its cell has 36 Al, 61 O, 15 H and N in all, on 1.11 nm², which makes 0.90 of the added species per nm². This is one patch of 1.1 nm² of one glass, whose sites differ from each other and from other patches'. The clean face is metastable, as a rearranged form of a slab of 111 atoms lies about 1.0 eV lower in r²SCAN+rVV10.", "definition": "A binding energy is the energy that takes one electron out of that atom's core shell, with the other electrons relaxed and the nuclei held, as in the main line of an X-ray photoelectron spectrum (XPS). It counts from the clean face's vacuum level, with the substrate's own lines held where they are on the clean face, as spectra are aligned in practice. A measured spectrum counts from the sample's Fermi level, and so lies several eV lower, so it's the distances between the lines here, the substrate's included, that compare with one. A shift is this line less the other, so that a positive one is a higher binding energy. Its initial-state part is the change in the depth of the shell's Kohn–Sham level without a hole, and its final-state part is the rest, which is negative where the hole is better screened. Satellites, multiplets and vibrations are left out.", "method": "Plane-wave PAW DFT in VASP 6.6.1, in r²SCAN, HSE06 and PBEsol, all on that one structure, with a cutoff of 450 eV, real-space projectors, Gaussian smearing of 0.05 eV, the Γ point, and the Coulomb kernel cut off across the vacuum. The PAW files are Al_GW, O, H and N_GW. Each energy is the difference of two self-consistent total energies, with and without the hole (ΔSCF). The hole is spherical and has no spin, and the rest of the core is frozen. The runs have no spin. The electron leaves the slab. Our own classical correction turns the thin slab, with a hole in every cell, into a thick solid with one hole. It treats the hole as a charge in a layered dielectric (after Komsa and Pasquarello, Phys. Rev. Lett. 110, 095505, 2013), whose permittivity is the slab's own answer to a field in r²SCAN. With a hole the bands' fillings are held, with few or no empty bands, so VASP's warnings of too few bands and of their order are expected. The energy is minimised until a step gains under 3 meV, or for at most 16 steps (twice, if those still gain over 30), in PBEsol from the ground state's orbitals, and then in each other functional from the last one's. That aims at the state which grows out of the ground state, though where the hole pulls an empty level down, electrons can drift into it. Charges are Bader's, from critic2, and count the hole's own. They're only a rough guide to a shift, since a hole makes its atom's basin swell, and the border between two atoms of one element moves easily. So a species' gain of Bader electrons overstates what the hole draws from the slab, most of all where its atom is bonded to the surface. A bond here is a distance within about 0.4 Å of the sum of two covalent radii.", "scale": "The calculation gives only differences, so each functional is made to match one measured line of each element, which no shift depends on: N 1s at 405.52 eV in NH3 gas (as given by Jana and Herbert, 2023); O 1s at 539.9 eV in H2O gas (as given by Ozaki et al., 2016); Al 2p3/2 at 72.7 eV from the Fermi level in aluminium (as given by Preobrajenski et al., 2021), with HSE06 made to match r²SCAN on AlCl3 gas instead. ", "known_errors": "Our lab check was on OH, water and small molecules on oxides, half of them on TiO₂. r²SCAN missed 14 measured shifts between two lines of one element in one sample by 0.30 eV on average, or 11% of their mean size (HSE06 by 0.31 eV and PBEsol by 0.29 eV), and by 1.1 at most, and had the right sign in 14 of the 14 of 0.2 eV or more. It missed 4 distances between lines of unlike elements by 0.34 eV on average, or 0.16% (HSE06 by 0.26 eV and PBEsol by 0.53 eV), and by 0.5 at most. That met our own marks. The scale of Al is set in a metallic crystal, and carries over to other materials less well. On such scales r²SCAN's binding energies of gases were off from measurements by -0.1 to +0.1 eV for Sn, -1.2 to -0.3 eV for Ti, -1.1 to -0.3 eV for Cr, +0.3 to +0.4 eV for Fe and +0.2 to +0.9 eV for Co (at most 0.3%), and no other element was tested. A distance between such a line and another element's has that error too, and shifts between like compounds should be surer. On the molecules by which we chose the PAW files, r²SCAN's shifts differed on average from those of all-electron PySCF, whose whole core relaxes, by 0.04 eV for N (1%; 8 molecules; 0.02 eV in the final-state part alone), 0.03 eV for O (2%; 8 molecules; 0.05 eV in the final-state part alone) and 0.15 eV for Al (6%; 6 molecules; 0.09 eV in the final-state part alone). In tests on a few insulators and semiconductors, a line moved by 0.03 eV on average and 0.16 at most with the holes twice as far apart, at the same coverage (21 holes, in PBEsol); by 0.03 eV on average and 0.10 at most with a thicker slab (9 holes, in PBEsol); by 0.01 eV on average and 0.08 at most with a finer k-mesh (15 holes, in PBEsol); by 0.03 eV on average and 0.13 at most with a cutoff of 600 eV and exact projectors (9 holes, in r²SCAN). Between our thin slabs of one compound, the distance of the substrate's own lines from each other varies by up to about 0.4 eV (0.7 in SrTiO₃). No shift of a surface species from a free molecule was checked against measurements, and such a one also has the error of the face's vacuum level. The lines are for this coverage, and include the field of the species in the other cells. In three PBEsol tests outside metals, a quarter of the coverage moved a line by 0.14 to 0.37 eV, or 14 to 27% of the species' change to the vacuum level. A line also depends on its structure: bonds 0.02 Å shorter moved one molecule's Hf 4f by 0.22 eV.", "substrate": {"about": "Its own lines are of a hole on one atom near the clean slab's middle, which is only 5 Å under its outermost atoms, moved by their initial-state shifts to the mean of that element's atoms there.", "binding_energy_eV": {"Al 2p3/2": {"r²SCAN": 79.2, "HSE06": 79.16, "PBEsol": 78.93}, "O 1s": {"r²SCAN": 536.03, "HSE06": 535.99, "PBEsol": 536.04}}, "standard_deviation_of_those_atoms'_levels_in_r²SCAN_eV": {"Al": 0.38, "O": 0.44}, "electronic_permittivity_in_the_slab's_middle_in_r²SCAN": 2.8, "change_of_the_vacuum_level_from_the_clean_face's_in_r²SCAN_eV": -0.3}, "lines": [{"line": "N 1s", "atom": "N1", "which_is": "N in NH2, bonded to 2 H, and to O of the surface", "atoms_like_it_with_itself": 1, "bond_lengths_ang": {"H": [1.02, 1.02], "surface O": [1.43]}, "hydrogen_bonds": ["accepted from O, 1.66 Å from the H"], "height_over_the_clean_face's_outermost_heavy_atom_ang": 0.3, "binding_energy_eV": {"r²SCAN": 405.97, "HSE06": 406.01, "PBEsol": 405.99}, "shifts": [{"from": "free NH3's N bonded to 3 H", "eV": {"r²SCAN": 0.45, "HSE06": 0.49, "PBEsol": 0.47}, "initial-state_part_in_r²SCAN_eV": 2.21, "final-state_part_in_r²SCAN_eV": -1.76}], "in_r²SCAN": {"bader_charge_without_and_with_the_hole_e": [-0.67, -0.77], "species'_gain_of_bader_electrons_with_the_hole": 0.53, "correction_for_the_hole's_images_already_included_eV": 2.99}}, {"line": "O 1s", "atom": "O2", "which_is": "surface O bonded to Al, and to N of the species", "atoms_like_it_with_itself": 1, "bond_lengths_ang": {"Al": [1.83], "species N": [1.43]}, "height_over_the_clean_face's_outermost_heavy_atom_ang": -0.6, "binding_energy_eV": {"r²SCAN": 536.88, "HSE06": 536.88, "PBEsol": 537.01}, "shifts": [{"from": "the substrate's own line", "eV": {"r²SCAN": 0.85, "HSE06": 0.89, "PBEsol": 0.96}, "initial-state_part_in_r²SCAN_eV": 0.24, "final-state_part_in_r²SCAN_eV": 0.61}], "in_r²SCAN": {"bader_charge_without_and_with_the_hole_e": [-0.96, -0.51], "correction_for_the_hole's_images_already_included_eV": 2.9}}], "agreement_of_the_functionals": {"shifts_whose_sign_they_agree_on": 2, "shifts_whose_sign_they_disagree_on": 0, "their_mean_span": "0.08 eV, or 12% of the shifts' mean size"}, "clean_face's_top_atoms'_binding_energies_in_r²SCAN_eV": ["O bonded to H and 2 Al, 1.3 Å deep: 537.32", "O bonded to H and 2 Al, 2.4 Å deep: 537.54", "O bonded to H and Al, 0.0 Å deep: 536.31", "O bonded to H and Al, 0.5 Å deep: 537.19", "O bonded to H and 3 Al, 2.9 Å deep: 537.35", "O bonded to 3 Al, 2.8 Å deep: 535.97", "O bonded to 3 Al, 2.8 Å deep: 536.76", "O bonded to 2 Al, 2.5 Å deep: 535.84"], "structure": {"about": "In Å, with z along the outward normal. The atoms with lines are numbered, and the rest of the species and the slab's nearest atoms follow.", "cell_ang": [[10.363, 0.0, 0.0], [-0.074, 10.699, 0.0], [0.0, 0.0, 23.0]], "atoms": ["N1 0.00 0.00 0.00", "O2 1.03 0.51 -0.84", "H -0.13 0.71 0.72", "H 0.39 -0.81 0.47", "H -0.96 -0.18 -1.35", "Al 0.86 0.18 -2.63", "H 1.89 1.95 -1.69", "O 1.96 1.79 -2.64", "O -0.95 -0.18 -2.36", "O 1.54 -1.58 -2.66", "H -3.16 1.42 -0.11"]}, "run_times": ["the ground state of a slab in VASP, in PBEsol and then r²SCAN and then HSE06, with its answer to a field (113 atoms): 911 s on 16 vCPUs (AMD EPYC).", "a core hole of a slab in VASP, in PBEsol and then r²SCAN and then HSE06, 2 runs (113 atoms): 335 to 420 s each on 16 vCPUs (AMD EPYC, Intel Xeon)."]}